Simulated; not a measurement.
{"formula": "CaAl4O7", "space_group": "C2/c", "property": "point defect", "of": {"defect": "Mg on Al's site", "site": ["Al", "8f", 0.1204, 0.4405, 0.7442]}, "method": {"name": "HSE06 supercell at one k-point, with the atoms held where r²SCAN left them after a search in PBEsol, and corrected for its size", "program": "VASP 6.6.1, with our DFT code for the band gap and the permittivities, and pydefect 0.10.1 for the correction", "known_error": "Only two deep acceptors' levels were checked, which were 0.06 and 0.13 eV deeper than measured; it binds localised holes less deeply than our study in r²SCAN, by up to 2 eV in the widest gaps."}, "notes": ["Charges from +1 to −1 were calculated, in a supercell of 96 atoms whose images lie 10.4 Å apart. There, at one mean-value k-point, away from Γ, VASP relaxed nine defect structures with PBEsol, and then, with r²SCAN, the best at each charge that the defect held. A relaxation stops, often at its first step in the second functional, once it is predicted to gain under 4 meV more in the first or 8 meV in the second, and that gain is counted. One that runs out of steps may have up to 50 meV left. The size correction (after Kumagai and Oba) uses a static permittivity of 6.2 to 13.5 by axis. Of two sites it is on the one that is lowest at a charge of −1, by 0.42 eV in PBEsol. Its other charges were started only there, and on another site its levels may differ.", "Only the nearest neighbours are listed, so longer bonds may be left out.", "The remaining notes are on the crystal's structure and ground state.", "The gap in r²SCAN is typically 20 to 30% too narrow, by our tests."], "caution": "Some of these results are doubtful; see the notes after them.", "structure": {"cell": {"a": 12.855, "b": 8.876, "c": 5.449, "beta": 106.51}, "sites": [["Ca", "4e", 0, 0.1937, 0.25], ["Al", "8f", 0.1204, 0.4405, 0.7442], ["Al", "8f", 0.1632, 0.0861, 0.8038], ["O", "4e", 0, 0.4681, 0.25], ["O", "8f", 0.1152, 0.0532, 0.0689], ["O", "8f", 0.1185, 0.2549, 0.6489], ["O", "8f", 0.1929, 0.4436, 0.0808]], "relaxed_in": "r²SCAN", "starting_structure": "a measured one from the Crystallography Open Database"}, "values": {"host_band_gap_eV": 5.83, "stable_charges": [0, -1], "further_charges_may_be_stable": true, "transition_levels": [{"charges": "0/-1", "above_valence_band_eV": 1.03, "below_conduction_band_eV": 4.8}]}, "ground_state": {"method": "r²SCAN", "program": "our DFT code", "energy_above_hull_meV_per_atom": 3, "magnetic_order": "none"}, "notes_on_the_results": {"notes": ["VASP then ran HSE06 on two of the defect's structures and on the perfect cell, with the atoms held. Those are the states that were stable in r²SCAN or might become so, and the hybrid hasn't tested any other charge. The valence-band top is the perfect cell's highest level, moved by r²SCAN's step from its k-point to the true top, and the gap of 5.8 eV is HSE06's by our DFT code.", "As the Fermi level rises through the gap, the defect's charge goes from 0 to −1. (0/−1) lies 1.03 eV above the valence-band top and 4.80 eV below the conduction-band bottom. No positive state was found to be stable in the gap (but no starting structure put a second hole into the first one's distortion).", "Counting from the valence-band top, the study from r²SCAN's energies, in the same gap, has (0/−1) at 1.87 eV. That study's energy at a charge of 0 isn't plain r²SCAN's, whose self-interaction tends to spread a carrier. The trapped hole's energy is taken from its orbital, as calculated in the same structure without that carrier.", "At a charge of −1, it has 4 O at 1.87 to 1.96 Å, where Al had 4 O at 1.73 to 1.81 Å. At a charge of 0, with one unpaired electron and 67% of the atoms' spin on one O, it has 4 O at 1.86 to 1.99 Å, where Al had 4 O at 1.73 to 1.81 Å.", "With self-interaction taken out, the study in r²SCAN traps a hole 1.87 eV from the valence-band top, at a charge of 0. Methods can differ by half an eV or more on such a carrier, even on one structure.", "HSE06 often makes so wide a gap too narrow, by a few tenths of an eV or, in the widest, by over 2 eV, so levels may lie further from one edge or both than is given, and one just inside the true gap may be missed."]}, "run_times": {"this_property": ["Our DFT code, r²SCAN single point (24 atoms, 36 k-points): 13 s on 4 vCPUs (AMD EPYC).", "Our DFT code, HSE06 single point (24 atoms, 30 k-points): 58 s on 16 vCPUs (AMD EPYC).", "Our DFT code, r²SCAN single point with band energies (24 atoms, 60 k-points, bands at 4 k-points): 16 s on 4 vCPUs (AMD EPYC).", "Our DFT code, r²SCAN DFPT Γ-point phonons, permittivity and Born charges with their ground state (24 atoms, 36 k-points, further k-points of its own for the field's response): 36 s on 16 vCPUs (AMD EPYC).", "pydefect, finite-size charge corrections, 18 runs: 2 to 8 s each on 4 vCPUs, summing to 58 s.", "Its runs, timed or not, include those on the perfect crystal, and the semilocal search for the defect's structures."]}}